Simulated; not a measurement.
{"formula": "Nb6RuIn", "space_group": "Pm-3", "property": "relaxed structure and formation energy", "method": {"name": "r²SCAN", "program": "dft", "known_error": "On alloys and other crystals with few anions or none in our tests, it missed measured formation enthalpies by 0.05 eV per atom and volumes by 1.5% on average. Its competing phases and elements may have used any of our builds. Put on one zero, their energies agreed within 0.13 meV per atom in nine of ten, but about one magnetic run in fifty ended in another state."}, "notes": ["A learned potential took the relaxation's first steps, and DFT finished it. No distortion of lower symmetry was looked for, except any that an order of spins or orbitals brings, so the crystal may be unstable against one.", "The hull is built from a list of measured and predicted phases of these elements, in the same method. Most of those were relaxed by a learned potential and then loosely by DFT, which in a few left the potential's cell as it was.", "In our tests the cohesive energies of 22 transition metals missed by 0.4 eV per atom on average, and a compound carries its elements' errors in proportion.", "The states at the Fermi level are averaged over about 0.1 eV.", "The formation energy is relative to bcc Nb, hcp Ru and tetragonal In.", "Our list of phases has no other structure of this formula, so none was compared."], "values": {"formation_energy_eV_per_atom": -0.152, "energy_above_hull_meV_per_atom": 14, "cohesive_energy_eV_per_atom": 6.06, "band_gap_eV": 0.0, "states_at_fermi_level_per_eV_per_atom": 0.72, "unenhanced_sommerfeld_coefficient_mJ_per_K2_per_mol_of_atoms": 1.7, "density_g_per_cm3": 9.04, "volume_Å3_per_atom": 17.76, "magnetic_order": "none", "dimensions_of_bonding": 3, "is_polar": false, "nearest_neighbours_Å": {"Nb–Nb": 2.52, "Nb–Ru": 2.9, "Nb–In": 2.94}, "neighbours": {"Nb": "10 Nb (1 at 2.52, 1 at 2.70 and 8 at 3.20 Å), 2 Ru at 2.90 Å and 2 In at 2.94 Å", "Ru": "12 Nb at 2.90 Å [distorted icosahedron]", "In": "12 Nb at 2.94 Å [icosahedron]"}, "lowest_mixture_of_other_formulas": [{"formula": "Nb3In", "space_group": "P4/mmm", "share_of_atoms": 0.5, "formation_energy_eV_per_atom": -0.085, "structure_is_from": "Alexandria"}, {"formula": "Nb3Ru", "space_group": "P4/mmm", "share_of_atoms": 0.5, "formation_energy_eV_per_atom": -0.247, "structure_is_from": "OQMD"}], "energy_above_that_mixture_meV_per_atom": 14}, "structure": {"cell": {"a": 5.218}, "sites": [["Nb", "6f", 0.241, 0, 0.5], ["Ru", "1a", 0, 0, 0], ["In", "1b", 0.5, 0.5, 0.5]], "relaxed_in": "r²SCAN", "before_relaxation": {"source": "a calculated one, made by putting other elements into a structure from the Materials Project or the Crystallography Open Database and relaxing it with the learned potential PET-OMat", "space_group": "Pm-3", "cell": {"a": 5.246}, "sites": [["Nb", "6f", 0.2421, 0, 0.5], ["Ru", "1a", 0, 0, 0], ["In", "1b", 0.5, 0.5, 0.5]]}}, "notes_on_the_results": {"notes": ["No lower state came from starting with parallel spins."]}, "run_times": {"relaxation_and_ground_state": ["The learned potential PET-MAD, first guess at the structure, which DFT may not use (8 atoms): 10 s on 4 vCPUs (AMD EPYC).", "r²SCAN single point, 5 runs (8 atoms): from 6 s (250 k-points, light settings) to 10 s (250 k-points, spin-polarised, light settings) on 4 vCPUs (AMD EPYC), summing to 43 s.", "r²SCAN relaxation (8 atoms, 250 k-points, 5 steps): 12 s on 4 vCPUs (AMD EPYC).", "r²SCAN single point with band energies (8 atoms, 432 k-points, bands at 100 k-points): 14 s on 4 vCPUs (AMD EPYC).", "Together these used 5.3 vCPU-minutes."]}}